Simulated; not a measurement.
{"formula": "SrIrGa", "space_group": "C2/m", "property": "optical response and colour of a metal", "method": {"name": "r²SCAN", "program": "dft", "known_error": "In our tests on 21 metals, its reflectance near 633 nm missed the measured one by 4 percentage points in the median, but by 19 to 28 in copper, TiN and AuAl₂, and in an earlier test by 38 in VN."}, "notes": ["The spectrum is that of independent particles, without local fields or spin–orbit coupling. The free electrons' damping isn't calculated, but taken as 0.1 eV. The transitions between bands are smeared by 0.1 eV, and their lifetimes, which would smooth peaks and dips, are left out.", "A reflectance is a flat surface's at normal incidence, and the colour is that of its mirror reflection in daylight. They and ε are means over polarisations. The film is free-standing and has that mean ε, and the sunlight is AM1.5G. The sphere is far smaller than the wavelength, and a value for a range is a mean over photon energy. The dip is the lowest clear local minimum from 390 to 750 nm, and its place is only rough.", "The lowest plasmon is taken as the first energy at which ε₁ rises through zero with an ε₂ under 2, or under 5 if that zero is sharp. The strongest peak of energy loss can lie far higher. Over 8 eV ε₁ often grazes zero, so the plasmon can be many eV wide, and another zero could have counted. Its energy hasn't been tested against measurement."], "values": {"unscreened_plasma_energy_of_free_electrons_eV": 3.74, "least_unscreened_plasma_energy_over_polarisations_eV": 2.26, "polarisation_of_plasmon_and_onset": "in the direction in which the crystal conducts best", "lowest_plasmon_eV": 12.33, "interband_onset_eV": null, "reflectance_percent": {"450 nm": 49, "550 nm": 46, "633 nm": 43, "650 nm": 43}, "permittivity_at_633_nm": {"ε1": 4.9, "ε2": 14}, "dip_in_reflectance": {"wavelength_nm": 650, "reflectance_percent": 43}, "interband_ε2": {"0.5 eV": 42, "0.75 eV": 27, "1 eV": 16, "1.25 eV": 15, "1.5 eV": 14, "2 eV": 14, "3 eV": 11, "5 eV": 5.3}, "colour_CIELAB": {"L*": 73, "a*": -1, "b*": -2, "C*": 3}, "sunlight_absorbed_by_an_opaque_piece_percent": 50, "daylight_through_a_10_nm_film_percent": 29, "width_of_hyperbolic_range_eV": 0.0, "absorption_of_a_small_sphere_in_water_um2_per_um3": {"400 to 700 nm": 16, "700 to 1350 nm": 8.5}, "mean_interband_ε2_from_800_to_2500_nm": 21}, "structure": {"cell": {"a": 11.33, "b": 4.208, "c": 7.477, "beta": 129.79}, "sites": [["Sr", "4i", 0.0683, 0, 0.334], ["Ir", "4i", 0.3623, 0, 0.9156], ["Ga", "4i", 0.2872, 0, 0.1777]], "relaxed_in": "r²SCAN", "starting_structure": "a calculated one from the Alexandria database"}, "ground_state": {"method": "r²SCAN", "program": "dft", "energy_above_hull_meV_per_atom": 46, "magnetic_order": "none"}, "notes_on_the_results": {"notes": ["The free electrons' plasma energy is 3.74 eV (4.3 at 8° from a, 4.3 along b and 2.3 nearly perpendicular to the ab plane). The plasmon is given for light polarised in the direction in which the crystal conducts best. That polarisation's ε₁ first rises through zero at 1.16 eV, but with an ε₂ of 20 that is too damped to count as a plasmon. The lowest zero that is sharp, or has little loss, is the plasmon at 12.33 eV.", "For light polarised in the direction in which the crystal conducts best, the ε₂ of the transitions between bands is already over 1 at 0.3 eV, the lowest energy that is looked at, so no onset is given. A clear window, in which it stays under 1 just above the plasmon, is looked for only where the plasmon lies under 5 eV.", "At 633 nm, by axis, ε is −0.37 + 16i at 28° from a, 7.4 + 11i at 12° from c and 7.7 + 15i along b. Depending on the polarisation, the reflectance runs from 35 to 50%, a contrast of 16 points by the unrounded values.", "The absorption of a small sphere of it in water has no strong, clear peak between 0.5 and 5 eV, but rises to 85 μm² per μm³ by 5 eV. The sphere's plasmon needs ε₁ near −3.5 and a small ε₂.", "From 1.56 eV to 5.97 eV, ε₁ is negative for one polarisation and positive for another, and that is the widest of several such stretches. But to count as hyperbolic it has to be larger in size than ε₂ in both, and no such range is 0.05 eV wide. Within that stretch it comes nearest at 5.52 eV, where ε is −1.8 + 3.6i along b and 2.0 + 5.2i nearly perpendicular to the ab plane.", "The remaining notes are on the crystal's structure and ground state.", "The crystal lies 46 meV per atom above another structure of this formula, one from OQMD in space group P4/nmm."]}, "run_times": {"this_property": ["r²SCAN single point with independent-particle optics (6 atoms, 450 k-points, 100 bands, k·p interpolation between the k-points): 69 s on 4 vCPUs (AMD EPYC)."]}}